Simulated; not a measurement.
{"formula": "NbW3(PO4)6", "space_group": "P1", "property": "orbital make-up of the electronic states", "method": {"name": "r²SCAN+U (U = 3 eV on W), with Löwdin's projections of the states", "program": "our DFT code", "known_error": "In our tests on eleven compounds of Cr to Ni, VASP's U, which acts on other orbitals than our DFT code's, gave the d states 1 to 9 points more of the valence edge, in one made the lowest empty state another band's, and moved the d states' centre up by up to 0.4 eV and the anion's p down by up to 0.6 in the five where those were compared, while another choice of orbitals often changes a share by 10 to 60% of itself."}, "notes": ["Our DFT code projects the states on free atoms' orbitals, made orthogonal by Löwdin's method, and our own script averages over energy, so counts and shares are approximate.", "A shell's centre is the mean energy of the middle 80% of its filled states, over all its element's atoms, and its marks are the means around their 10% and 90% points. Its count includes its share of the bonds, so a formally empty shell has one too.", "What a shell has below the lowest energy that is counted, as in the 2s bands of N, O and F, is left out, so its count can be short.", "Energies are from the valence-band top, and states are counted down to −12 eV. A shell may have gaps between its marks, so its centre is a mean and needn't be a level. Weight in a distant band can pull a mark far out, and the centre too.", "The U lowers the filled states of the shell that it acts on and raises the empty ones, so these figures depend on its size.", "The shares of the highest filled and the lowest empty state are means over any states that are degenerate with them. Those within 0.3 eV can differ, since a flatter band nearby can outweigh that state.", "The rest of the states lies in shells that aren't named, such as most elements' outer s, or in no orbital, as between the atoms. Most metals' empty p shells aren't projected on, so their neighbours' counts and shares take in part of that weight.", "These states are calculated without spin–orbit coupling, which would split W 5d.", "The remaining notes are on the crystal's structure and ground state.", "The gap in r²SCAN+U may be too narrow, but a U on Mo or W can also open a gap in a crystal that is really a metal.", "The magnetic orders were compared without spin–orbit coupling, which is strong on W, and can change which is lowest.", "r²SCAN+U can choose the wrong magnetic order, or give one to a crystal that really has none.", "With a U, an order of the d orbitals can distort a crystal far more than it really does."], "caution": "The crystal's structure or ground state is in some doubt; see the notes after the results.", "values": {"filled_shells": {"Nb 4d": {"electrons_per_atom": 2.5, "centre_eV": -7.07, "lower_mark_eV": -10.7, "upper_mark_eV": -4.2}, "W 5d": {"electrons_per_atom": 3.5, "centre_eV": -5.04, "lower_mark_eV": -10.1, "upper_mark_eV": -0.1}, "P 3p": {"electrons_per_atom": 1.0, "centre_eV": -7.75, "lower_mark_eV": -9.7, "upper_mark_eV": -4.5}, "O 2p": {"electrons_per_atom": 5.0, "centre_eV": -5.56, "lower_mark_eV": -9.4, "upper_mark_eV": -3.1}}, "shares_within_0.3_eV_of_the_valence_band_top_percent": {"W 5d": 67, "O 2p": 26, "P 3p": 3, "Nb 4d": 1, "the rest": 3}, "shares_within_0.3_eV_of_the_conduction_band_bottom_percent": {"W 5d": 61, "O 2p": 23, "Nb 4d": 7, "P 3p": 4, "the rest": 5}, "shares_of_the_highest_filled_state_percent": {"W 5d": 66, "O 2p": 28, "P 3p": 2, "Nb 4d": 1, "the rest": 3}, "shares_of_the_lowest_empty_state_percent": {"W 5d": 56, "O 2p": 19, "Nb 4d": 13, "P 3p": 6, "the rest": 6}, "other_spins_edge_below_the_valence_band_top_eV": 2.67, "other_spins_edge_above_the_conduction_band_bottom_eV": 0.42, "top_and_bottom_have_opposite_spins": false}, "structure": {"cell": {"a": 8.638, "b": 8.665, "c": 8.871, "alpha": 61.23, "beta": 61.58, "gamma": 60.24}, "sites": [["Nb", "1a", 0, 0, 0], ["W", "1a", 0.217, 0.2113, 0.3554], ["W", "1a", 0.4962, 0.5032, 0.5039], ["W", "1a", 0.7149, 0.7174, 0.8554], ["P", "1a", 0.1135, 0.8222, 0.6744], ["P", "1a", 0.3267, 0.6042, 0.1749], ["P", "1a", 0.3858, 0.1153, 0.6804], ["P", "1a", 0.6035, 0.8959, 0.1774], ["P", "1a", 0.8252, 0.3881, 0.6757], ["P", "1a", 0.889, 0.3273, 0.1797], ["O", "1a", 0.0755, 0.2609, 0.2162], ["O", "1a", 0.1034, 0.8549, 0.8363], ["O", "1a", 0.1636, 0.7939, 0.1456], ["O", "1a", 0.1813, 0.969, 0.4976], ["O", "1a", 0.2053, 0.1039, 0.8413], ["O", "1a", 0.2616, 0.4527, 0.2098], ["O", "1a", 0.2676, 0.6299, 0.6666], ["O", "1a", 0.3408, 0.1718, 0.5068], ["O", "1a", 0.3597, 0.5692, 0.3492], ["O", "1a", 0.4236, 0.2792, 0.6612], ["O", "1a", 0.4575, 0.0854, 0.2048], ["O", "1a", 0.5024, 0.6018, 0.0176], ["O", "1a", 0.5463, 0.9342, 0.694], ["O", "1a", 0.5679, 0.7326, 0.3509], ["O", "1a", 0.5964, 0.8851, 0.0176], ["O", "1a", 0.6373, 0.4357, 0.6504], ["O", "1a", 0.7262, 0.3501, 0.3527], ["O", "1a", 0.7955, 0.9, 0.1439], ["O", "1a", 0.8257, 0.5498, 0.694], ["O", "1a", 0.8459, 0.2092, 0.8409], ["O", "1a", 0.8813, 0.5017, 0.0197], ["O", "1a", 0.9024, 0.1618, 0.1447], ["O", "1a", 0.9288, 0.8327, 0.69], ["O", "1a", 0.9776, 0.3465, 0.5046]], "relaxed_in": "r²SCAN+U (U = 3 eV on W)", "starting_structure": "a calculated one from the Materials Project"}, "ground_state": {"method": "r²SCAN+U", "program": "our DFT code", "energy_above_hull_meV_per_atom": 15, "magnetic_order": "ferromagnetic"}, "notes_on_the_results": {"notes": ["The remaining notes are on the crystal's structure and ground state.", "The crystal's relaxation began in space group R3 with 34 atoms in the primitive cell, and didn't keep that symmetry.", "Started from a learned potential's guess instead, DFT relaxes the crystal into another form, with space group P1 and 14.17 Å³ per atom, which is 15 meV per atom lower.", "The crystal lies 15 meV per atom above another structure of this formula, one from the Materials Project in space group P1 too but with its atoms arranged differently.", "The electrons with a U may settle in several states, and this is the lowest that a search found in this cell."]}, "run_times": {"this_property": ["Our DFT code, r²SCAN+U single point with density of states (68 atoms, 48 k-points, 256-point k-mesh for the density of states, spin-polarised): 52 min on 16 vCPUs (AMD EPYC)."]}}